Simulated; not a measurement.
{"formula": "CoTa3(PO4)6", "space_group": "P1", "property": "electric field gradients and quadrupole couplings", "method": {"name": "r²SCAN+U (U = 2.3 eV on Co)", "program": "dft", "known_error": "In our tests on 74 crystals, none a known magnet or with a U, 83 quadrupole couplings lay typically 10% from the measured ones, but small ones can be far off, and in four salts with nearly degenerate d orbitals Fe's Mössbauer splittings were mostly 1.6 to 3 times too large."}, "notes": ["The gradients are for atoms at rest. Vzz is the tensor's principal value of largest size. A coupling is the size of eQVzz/h, for the isotope's tabulated quadrupole moment Q (Stone, IAEA, INDC(NDS)-0833, 2021). A site's number counts its element's sites in the structure's order.", "Spin–orbit coupling is left out, which can move the gradients at and beside Ta. In our tests it moved some heavy elements' by next to nothing, and Bi's in Bi₂Se₃ by over half.", "The gradients are those of the magnetic state, whose order, uneven filling of the orbitals or slight distortion can give a site a gradient or an asymmetry that the structure's symmetry forbids. Where it makes a site's atoms differ, the largest is given. An NQR line leaves out the hyperfine field of that order, which would split it.", "The remaining notes are on the crystal's structure and ground state.", "In our tests on oxides, the gap in r²SCAN with a U missed measured ones by 0.5 eV on average, and was about as often too wide as too narrow.", "r²SCAN+U can choose the wrong magnetic order, or give one to a crystal that really has none.", "With a U, an order of the d orbitals can distort a crystal far more than it really does."], "caution": "The crystal's structure or ground state is in some doubt; see the notes after the results.", "values": {"sites": {"Co": {"Vzz_1e21_V_per_m2": 21.6, "asymmetry": 0.15, "Vzz_axis": "at 23° to its shortest bond (to O)", "isotope": "59Co", "quadrupole_coupling_size_MHz": 219, "highest_NQR_line_MHz": 46.8}, "Ta1": {"Vzz_1e21_V_per_m2": -2.34, "asymmetry": 0.59, "isotope": "181Ta", "quadrupole_coupling_size_MHz": 179, "highest_NQR_line_MHz": 37.0}, "Ta2": {"Vzz_1e21_V_per_m2": 4.68, "asymmetry": 0.43, "isotope": "181Ta", "quadrupole_coupling_size_MHz": 359, "highest_NQR_line_MHz": 75.4}, "Ta3": {"Vzz_1e21_V_per_m2": 7.4, "asymmetry": 0.43, "isotope": "181Ta", "quadrupole_coupling_size_MHz": 567, "highest_NQR_line_MHz": 119}, "P1": {"Vzz_1e21_V_per_m2": -3.35, "asymmetry": 0.23}, "P2": {"Vzz_1e21_V_per_m2": -3.7, "asymmetry": 0.26}, "P3": {"Vzz_1e21_V_per_m2": -2.56, "asymmetry": 0.37}, "P4": {"Vzz_1e21_V_per_m2": -2.81, "asymmetry": 0.42}, "P5": {"Vzz_1e21_V_per_m2": -3.28, "asymmetry": 0.26}, "P6": {"Vzz_1e21_V_per_m2": -3.87, "asymmetry": 0.27}, "O1": {"Vzz_1e21_V_per_m2": 9.64, "asymmetry": 0.08, "isotope": "17O", "quadrupole_coupling_size_MHz": 5.97, "highest_NQR_line_MHz": 1.79}, "O2": {"Vzz_1e21_V_per_m2": 9.63, "asymmetry": 0.1, "isotope": "17O", "quadrupole_coupling_size_MHz": 5.96, "highest_NQR_line_MHz": 1.78}, "O3": {"Vzz_1e21_V_per_m2": 9.97, "asymmetry": 0.05, "isotope": "17O", "quadrupole_coupling_size_MHz": 6.17, "highest_NQR_line_MHz": 1.85}, "O4": {"Vzz_1e21_V_per_m2": 9.76, "asymmetry": 0.06, "isotope": "17O", "quadrupole_coupling_size_MHz": 6.04, "highest_NQR_line_MHz": 1.81}, "O5": {"Vzz_1e21_V_per_m2": 10.1, "asymmetry": 0.11, "isotope": "17O", "quadrupole_coupling_size_MHz": 6.27, "highest_NQR_line_MHz": 1.88}, "O6": {"Vzz_1e21_V_per_m2": 9.62, "asymmetry": 0.08, "isotope": "17O", "quadrupole_coupling_size_MHz": 5.96, "highest_NQR_line_MHz": 1.78}, "O7": {"Vzz_1e21_V_per_m2": 9.58, "asymmetry": 0.07, "isotope": "17O", "quadrupole_coupling_size_MHz": 5.93, "highest_NQR_line_MHz": 1.78}, "O8": {"Vzz_1e21_V_per_m2": 10.1, "asymmetry": 0.03, "isotope": "17O", "quadrupole_coupling_size_MHz": 6.24, "highest_NQR_line_MHz": 1.87}, "O9": {"Vzz_1e21_V_per_m2": 9.93, "asymmetry": 0.11, "isotope": "17O", "quadrupole_coupling_size_MHz": 6.15, "highest_NQR_line_MHz": 1.84}, "O10": {"Vzz_1e21_V_per_m2": 9.76, "asymmetry": 0.06, "isotope": "17O", "quadrupole_coupling_size_MHz": 6.04, "highest_NQR_line_MHz": 1.81}, "O11": {"Vzz_1e21_V_per_m2": 9.79, "asymmetry": 0.06, "isotope": "17O", "quadrupole_coupling_size_MHz": 6.06, "highest_NQR_line_MHz": 1.82}, "O12": {"Vzz_1e21_V_per_m2": 9.84, "asymmetry": 0.12, "isotope": "17O", "quadrupole_coupling_size_MHz": 6.09, "highest_NQR_line_MHz": 1.82}, "O13": {"Vzz_1e21_V_per_m2": 9.87, "asymmetry": 0.07, "isotope": "17O", "quadrupole_coupling_size_MHz": 6.11, "highest_NQR_line_MHz": 1.83}, "O14": {"Vzz_1e21_V_per_m2": 10.1, "asymmetry": 0.06, "isotope": "17O", "quadrupole_coupling_size_MHz": 6.23, "highest_NQR_line_MHz": 1.87}, "O15": {"Vzz_1e21_V_per_m2": 10.1, "asymmetry": 0.11, "isotope": "17O", "quadrupole_coupling_size_MHz": 6.22, "highest_NQR_line_MHz": 1.86}, "O16": {"Vzz_1e21_V_per_m2": 9.65, "asymmetry": 0.05, "isotope": "17O", "quadrupole_coupling_size_MHz": 5.97, "highest_NQR_line_MHz": 1.79}, "O17": {"Vzz_1e21_V_per_m2": 9.88, "asymmetry": 0.08, "isotope": "17O", "quadrupole_coupling_size_MHz": 6.12, "highest_NQR_line_MHz": 1.83}, "O18": {"Vzz_1e21_V_per_m2": 10.1, "asymmetry": 0.18, "isotope": "17O", "quadrupole_coupling_size_MHz": 6.28, "highest_NQR_line_MHz": 1.87}, "O19": {"Vzz_1e21_V_per_m2": 9.8, "asymmetry": 0.05, "isotope": "17O", "quadrupole_coupling_size_MHz": 6.06, "highest_NQR_line_MHz": 1.82}, "O20": {"Vzz_1e21_V_per_m2": 9.84, "asymmetry": 0.17, "isotope": "17O", "quadrupole_coupling_size_MHz": 6.09, "highest_NQR_line_MHz": 1.82}, "O21": {"Vzz_1e21_V_per_m2": 9.98, "asymmetry": 0.1, "isotope": "17O", "quadrupole_coupling_size_MHz": 6.18, "highest_NQR_line_MHz": 1.85}, "O22": {"Vzz_1e21_V_per_m2": 9.84, "asymmetry": 0.2, "isotope": "17O", "quadrupole_coupling_size_MHz": 6.09, "highest_NQR_line_MHz": 1.81}, "O23": {"Vzz_1e21_V_per_m2": 9.68, "asymmetry": 0.06, "isotope": "17O", "quadrupole_coupling_size_MHz": 5.99, "highest_NQR_line_MHz": 1.8}, "O24": {"Vzz_1e21_V_per_m2": 10.1, "asymmetry": 0.05, "isotope": "17O", "quadrupole_coupling_size_MHz": 6.23, "highest_NQR_line_MHz": 1.87}}}, "structure": {"cell": {"a": 8.606, "b": 8.613, "c": 8.908, "alpha": 118.64, "beta": 90.25, "gamma": 119.93}, "sites": [["Co", "1a", 0, 0, 0], ["Ta", "1a", 0.2152, 0.4291, 0.6481], ["Ta", "1a", 0.4992, 0.9967, 0.4967], ["Ta", "1a", 0.7146, 0.4271, 0.1423], ["P", "1a", 0.1089, 0.4872, 0.3126], ["P", "1a", 0.318, 0.2056, 0.8225], ["P", "1a", 0.3802, 0.2045, 0.3138], ["P", "1a", 0.6134, 0.9314, 0.8255], ["P", "1a", 0.8241, 0.9309, 0.3134], ["P", "1a", 0.8902, 0.5024, 0.8221], ["O", "1a", 0.0727, 0.5137, 0.796], ["O", "1a", 0.1083, 0.3144, 0.1513], ["O", "1a", 0.1409, 0.4931, 0.4861], ["O", "1a", 0.1565, 0.0464, 0.8449], ["O", "1a", 0.2037, 0.049, 0.1542], ["O", "1a", 0.2692, 0.7078, 0.3518], ["O", "1a", 0.2779, 0.3487, 0.7963], ["O", "1a", 0.3573, 0.3448, 0.4886], ["O", "1a", 0.3613, 0.0872, 0.6525], ["O", "1a", 0.4359, 0.0757, 0.3462], ["O", "1a", 0.4444, 0.7208, 0.7964], ["O", "1a", 0.5019, 0.3633, 0.9838], ["O", "1a", 0.5516, 0.3601, 0.2853], ["O", "1a", 0.5681, 0.9262, 0.6552], ["O", "1a", 0.6173, 0.1176, 0.9862], ["O", "1a", 0.6409, 0.9074, 0.3501], ["O", "1a", 0.7276, 0.2907, 0.6508], ["O", "1a", 0.7956, 0.9502, 0.8515], ["O", "1a", 0.8099, 0.7311, 0.2848], ["O", "1a", 0.8399, 0.9472, 0.1545], ["O", "1a", 0.8623, 0.4772, 0.9823], ["O", "1a", 0.8972, 0.6886, 0.8453], ["O", "1a", 0.9238, 0.4742, 0.2858], ["O", "1a", 0.9901, 0.1282, 0.4882]], "relaxed_in": "r²SCAN+U (U = 2.3 eV on Co)", "starting_structure": "a guess, made by putting other elements into another crystal's structure, and relaxing or resizing it with learned potentials"}, "ground_state": {"method": "r²SCAN+U", "program": "dft", "energy_above_hull_meV_per_atom": 0, "magnetic_order": "ferromagnetic", "kind_of_order_is_decided_in_this_method": false}, "notes_on_the_results": {"notes": ["By Löwdin's projections, Co's d orbitals hold 6.72 electrons, and dxy + dx²−y² − (dxz + dyz)/2 − dz² is +0.75, with z along the axis of Vzz. These counts move charge from anions to cations, so they compare only between sites with like neighbours, and to about 0.03 electron. A positive imbalance makes Vzz more positive, but uneven p orbitals, which aren't counted, often outweigh it.", "The remaining notes are on the crystal's structure and ground state.", "The crystal's structure is within 0.1 Å of space group R3.", "The crystal's relaxation began in space group R3 with 34 atoms in the primitive cell, and didn't keep that symmetry.", "The magnetic order is undecided, since the lowest states are too close to rank with confidence. The spins lie 8.6 Å or more apart and hardly couple, so they would be paramagnetic at all but the lowest temperatures.", "The electrons with a U may settle in several states, and this is the lowest that a search found in this cell."]}, "run_times": {"this_property": ["r²SCAN+U single point with electric field gradients (34 atoms, 108 k-points, spin-polarised): 2.6 min on 16 vCPUs (AMD EPYC).", "r²SCAN+U single point (34 atoms, 108 k-points, spin-polarised): 3.4 min on 16 vCPUs (AMD EPYC).", "Together these used 95 vCPU-minutes."]}}